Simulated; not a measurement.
{"formula": "SiBiP", "space_group": "P3m1", "property": "lattice thermal conductivity", "of": {"temperature_K": 300}, "method": {"name": "harmonic phonons by finite displacements in r²SCAN+rVV10", "program": "Our DFT code for the forces and phonopy 4.13 for the interpolation, with our own scripts for the force constants and sums", "known_error": "In our tests of r²SCAN, 11 of 136 crystals with a measured structure had an imaginary mode, and in 7 crystals whose lowest mode was at 20i to 73i cm⁻¹, VASP's lay within 9 cm⁻¹ of it."}, "notes": ["The electrons are smeared by 0.15 eV, which weakens any anomaly that comes from the Fermi surface.", "In a metal an imaginary mode can depend on the functional: in our test on a compound without moments, one of about 70i cm⁻¹ in r²SCAN was a real 75 in PBEsol.", "The k-points can move a metal's low modes far: in our tests a denser mesh raised one by half in one metal, and made a large imaginary one real in another.", "The vibrations are calculated without spin–orbit coupling, which can shift them with such heavy atoms."], "caution": "Some of these results are doubtful; see the notes after them.", "values": {"conductivity_W_per_m_K": null}, "structure": {"cell": {"a": 3.464, "c": 7.146}, "sites": [["Si", "1a", 0, 0, 0], ["Bi", "1a", 0, 0, 0.38], ["P", "1b", "1/3", "2/3", 0.855]], "relaxed_in": "r²SCAN+rVV10", "starting_structure": "a calculated one from the Alexandria database"}, "ground_state": {"method": "r²SCAN+rVV10", "program": "our DFT code", "energy_above_hull_meV_per_atom": 46, "magnetic_order": "none"}, "notes_on_the_results": {"notes": ["No conductivity was calculated, since the Boltzmann equation needs every phonon to be real.", "There are imaginary modes at 2 of the 4 wavevectors that were calculated. The lowest calculated mode is 40i cm⁻¹ at M. It has 99% of its kinetic energy on Bi, and moves the atoms mostly perpendicular to c. Bi moves furthest. So the crystal, as calculated, would distort at 0 K, unless zero-point motion prevents it. Heat can make such a structure stable, which harmonic phonons can't show.", "The remaining notes are on the crystal's structure and ground state.", "The crystal's relaxation began in space group P1 with 3 atoms in the primitive cell, and ended within 0.03 Å of the higher symmetry of space group P3m1."]}, "run_times": {"this_property": ["Our DFT code, r²SCAN+rVV10 single point, 2 runs (3 atoms): 20 s (2,400 k-points) and 48 s (4,608 k-points) on 4 vCPUs (AMD EPYC).", "Our DFT code, r²SCAN+rVV10 single point, 36 runs: from 13 s (3 atoms, 2,400 k-points) to 51 s (6 atoms, 2,304 k-points) on 16 vCPUs (AMD EPYC), summing to 17 min.", "phonopy, phonon spectrum and thermal properties from given force constants (3 atoms): 2 s on 4 vCPUs (AMD EPYC).", "phonopy, phonon density of states from given force constants (3 atoms): 1 s on 4 vCPUs (AMD EPYC).", "Together these used 4.5 vCPU-hours."]}}